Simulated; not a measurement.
{"formula": "C6H6N2O2", "space_group": "P2_1/c", "property": "relaxed structure and formation energy", "method": {"name": "r²SCAN+rVV10", "program": "dft", "known_error": "On molecular and organic crystals with hydrogen in our tests, none with a Hubbard U, it put 14 formation energies 0.1 eV per atom below their measured enthalpies, and made volumes 5% too small, on average. Its competing phases and elements may have used any of our builds. Put on one zero, their energies agreed within 0.13 meV per atom in nine of ten, but about one magnetic run in fifty ended in another state."}, "notes": ["The hull is built from a list of measured and predicted phases of these elements, in the same method. Most of those were relaxed by a learned potential and then loosely by DFT, which in a few left the potential's cell as it was.", "The formation energy leaves out zero-point energy, which matters with so much hydrogen, and in our tests those of compounds rich in N–H bonds lay 0.06 to 0.19 eV per atom below their measured enthalpies.", "The cohesive energy is relative to free atoms, and not to free molecules.", "An organic compound can lie far above the hull and still keep, since its bonds change only over high barriers.", "The groups are judged by their atoms' distances, and leave out bonds to metals.", "A label such as C1 counts that element's sites, in the structure's order.", "The formation energy is relative to graphite, H₂ molecules, O₂ molecules and N₂ molecules.", "In a crystal of molecules, the gap in r²SCAN+rVV10 was typically 35 to 45% narrower than by G₀W₀ in our tests."], "values": {"formation_energy_eV_per_atom": -0.344, "energy_above_hull_meV_per_atom": 158, "cohesive_energy_eV_per_atom": 5.07, "band_gap_eV": 2.86, "gap_is_direct": false, "least_direct_gap_eV": 2.96, "density_g_per_cm3": 1.65, "volume_Å3_per_atom": 8.69, "magnetic_order": "none", "covalent_groups_of_non_metals_per_formula_unit": {"C6H6N2O2": 1}, "dimensions_of_bonding": 0, "is_polar": false, "nearest_neighbours_Å": {"H–N": 1.02, "C–H": 1.08, "C–O": 1.25, "C–N": 1.32, "C–C": 1.37}, "neighbours": {"C1 and C2": "1 H at 1.08 to 1.09 Å and 2 C at 1.37 to 1.40 Å (C–C–C 118 to 122°)", "C3": "1 H at 1.08 Å, 1 N at 1.34 Å and 1 C at 1.37 Å (N–C–C 121°)", "C4": "3 C (1 at 1.38, 1 at 1.43 and 1 at 1.50 Å)", "C5": "2 O at 1.25 and 1.27 Å (125° apart) and 1 C at 1.50 Å", "C6": "2 N at 1.32 and 1.36 Å and 1 C at 1.43 Å", "H1, H2 and H3": "1 C at 1.08 to 1.09 Å", "H4 and H5": "1 N at 1.04 to 1.07 Å, facing 1 O at 1.58 to 1.74 Å (N–H···O 174 to 177°)", "H6": "1 N at 1.02 Å, facing 1 O at 1.83 Å (N–H···O 134°)", "O1 and O2": "1 C at 1.25 to 1.27 Å", "N1": "1 H at 1.07 Å and 2 C at 1.34 and 1.36 Å (C–N–C 123°)", "N2": "2 H at 1.02 and 1.04 Å (125° apart) and 1 C at 1.32 Å"}, "lowest_mixture_of_other_formulas": [{"formula": "NH4CH2O2N", "space_group": "Ibam", "share_of_atoms": 0.688, "formation_energy_eV_per_atom": -0.731, "structure_is_from": "the Materials Project"}, {"formula": "C", "share_of_atoms": 0.312}], "energy_above_that_mixture_meV_per_atom": 158}, "measured": ["Measured at 296 K: a = 7.446 Å, b = 12.172 Å, c = 6.926 Å and β = 108.93° (Dobson and Gerkin, Acta Crystallographica C, 1997; COD 2006588). The relaxed volume is 6.3% smaller. In the measured cell, the relaxed fractional coordinates put every atom but H within 0.08 Å of its measured place, and every H within 0.27 Å. A measured place of H is often rough, above all where it was found with X-rays, which hardly see H and put it too near the atom that it is bonded to.", "Measured: volume 10.03 Å³/atom (298 K, diffraction).", "Measured: volume 9.28 Å³/atom (296 K, diffraction)."], "structure": {"cell": {"a": 7.332, "b": 12.139, "c": 6.617, "beta": 109.18}, "sites": [["C", "4e", 0.026, 0.1919, 0.3668], ["C", "4e", 0.0653, 0.7062, 0.6399], ["C", "4e", 0.087, 0.5994, 0.1813], ["C", "4e", 0.2633, 0.6979, 0.6926], ["C", "4e", 0.3564, 0.5867, 0.704], ["C", "4e", 0.3734, 0.7027, 0.23], ["H", "4e", 0.0183, 0.1306, 0.897], ["H", "4e", 0.029, 0.5185, 0.1913], ["H", "4e", 0.1803, 0.1841, 0.4051], ["H", "4e", 0.3608, 0.5313, 0.2507], ["H", "4e", 0.3655, 0.1236, 0.2064], ["H", "4e", 0.3755, 0.2272, 0.733], ["O", "4e", 0.2505, 0.5038, 0.6836], ["O", "4e", 0.4634, 0.0847, 0.7682], ["N", "4e", 0.2789, 0.6057, 0.2242], ["N", "4e", 0.4376, 0.1983, 0.2291]], "relaxed_in": "r²SCAN+rVV10", "before_relaxation": {"source": "a measured one from the Crystallography Open Database", "space_group": "P2_1/c", "cell": {"a": 7.446, "b": 12.172, "c": 6.926, "beta": 108.93}, "sites": [["C", "4e", 0.0163, 0.1946, 0.3622], ["C", "4e", 0.0732, 0.7039, 0.6441], ["C", "4e", 0.0932, 0.6032, 0.1816], ["C", "4e", 0.2669, 0.6955, 0.6935], ["C", "4e", 0.3582, 0.5835, 0.7047], ["C", "4e", 0.3756, 0.7059, 0.23], ["H", "4e", 0.002, 0.137, 0.881], ["H", "4e", 0.041, 0.527, 0.19], ["H", "4e", 0.144, 0.188, 0.389], ["H", "4e", 0.357, 0.543, 0.24], ["H", "4e", 0.375, 0.14, 0.206], ["H", "4e", 0.382, 0.228, 0.723], ["O", "4e", 0.2542, 0.5023, 0.6827], ["O", "4e", 0.4648, 0.0814, 0.7654], ["N", "4e", 0.2829, 0.609, 0.2235], ["N", "4e", 0.4384, 0.2019, 0.2296]]}}, "notes_on_the_results": {"notes": ["DFT reaches this structure both by itself and after a learned potential has taken the relaxation's first steps. No distortion of lower symmetry was looked for, except any that an order of spins or orbitals brings, so the crystal may be unstable against one.", "Its volume ends 6% smaller than in the measured structure from which it began. The calculation leaves out thermal and zero-point expansion.", "The strongest bonds, judged by their lengths, form separate C₆H₆O₂N₂ groups, and the shortest contact between those is H–O at 1.58 Å. Between atoms other than H it is O–N at 2.65 Å.", "Learned potentials relaxed some other structures of this formula and put them higher, and DFT didn't calculate them, so one may still be lower. Of those with another symmetry than this one, the nearest are in space groups Pna2_1 and P2_12_12_1, and are estimated to lie about 135 and 135 meV per atom higher.", "The relaxed crystal is itself among the listed phases, and the Materials Project or the COD lists a sample in its space group.", "No moments survive from a start with parallel spins.", "The band gap is indirect, from Γ to a point near k = (0.28, 0, 0.35). The least direct gap lies at a point near k = (0.13, 0, 0.2). Here k is in the reciprocal axes of the conventional cell."]}, "run_times": {"relaxation_and_ground_state": ["The learned potential PET-MAD, first guess at the structure, which DFT may not use (64 atoms): 29 s on 4 vCPUs (AMD EPYC).", "r²SCAN+rVV10 single point, 2 runs (64 atoms, 20 k-points, spin-polarised): 15 to 19 s each on 16 vCPUs (Intel Xeon).", "r²SCAN+rVV10 relaxation, 5 runs (64 atoms): from 17 s (18 k-points, 2 steps) to 37 s (20 k-points, 13 steps) on 16 vCPUs (Intel Xeon), summing to 2.0 min.", "r²SCAN+rVV10 single point with band energies, 3 runs (64 atoms, 18 k-points): from 12 s (bands at 19 k-points) to 37 s (bands at 70 k-points) on 16 vCPUs (Intel Xeon), summing to 70 s.", "Together these used 62 vCPU-minutes."]}}